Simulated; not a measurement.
{"formula": "RbTlNiBr6", "space_group": "P312", "property": "effective masses", "method": {"name": "r²SCAN+U+rVV10 without spin–orbit coupling or phonons, as the bare bands' conductivity masses, averaged over each edge's carriers at 300 K", "program": "The DFT code and BoltzTraP2 26.3.1"}, "notes": ["A carrier's mass is the harmonic mean over directions.", "The distance to the next band is the least at one k-point, among the states within 0.1 eV of the edge.", "A density-of-states mass is that of one band with both spins which would hold as many carriers.", "Spin–orbit coupling on its heavy atoms can change the masses markedly.", "The moments are held in their order, which a real crystal may have lost at 300 K. Another order, even of nearly the same energy, can halve or double a heavy mass.", "Values are capped at 50 mₑ. A heavier mass is only rough, and the interpolation's noise can make it far too light.", "These masses can depend strongly on the U, and with the same U two codes differed by a quarter in one of our tests. Real carriers in such a crystal may hop as small polarons, which are left out.", "Coordinates of k are in the reciprocal axes of the conventional cell.", "The remaining notes are on the crystal's structure and ground state.", "In our tests on five chlorides and bromides, the gap in r²SCAN with a U was up to 1.5 eV too narrow.", "With spin–orbit coupling a gap in r²SCAN+U+rVV10 is usually too narrow, so it needn't be nearer the real one than the gap without.", "r²SCAN+U+rVV10 can choose the wrong magnetic order, or give one to a crystal that really has none."], "caution": "Some of these results are doubtful; see the notes after them.", "values": {"electron_mass_mₑ": 0.94, "electron_masses_by_direction_mₑ": {"in the ab plane": 0.87, "along c": 1.1}, "electron_density_of_states_mass_mₑ": 0.6, "effective_density_of_conduction_states_at_300_K_per_cm3": 1.2e+19, "conduction_bottom_at": "Γ", "distance_to_the_next_conduction_band_of_its_spin_eV": 0.94, "distance_to_the_conduction_bottom_of_the_other_spin_eV": 0.04, "hole_mass_mₑ": 4.0, "hole_masses_by_direction_mₑ": {"in the ab plane": 2.7, "along c": "over 50"}, "hole_density_of_states_mass_mₑ": 7.6, "effective_density_of_valence_states_at_300_K_per_cm3": 5.2e+20, "valence_top_at": "near k = (0, 0, 0.32)", "distance_to_the_next_valence_band_of_its_spin_eV": 0.0, "distance_to_the_valence_top_of_the_other_spin_eV": 0.13}, "structure": {"cell": {"a": 6.845, "c": 7.558}, "sites": [["Rb", "1a", 0, 0, 0], ["Tl", "1d", "1/3", "2/3", 0.5], ["Ni", "1f", "2/3", "1/3", 0.5], ["Br", "6l", 0.376, 0.0217, 0.2984]], "relaxed_in": "r²SCAN+U+rVV10 (U = 2.4 eV on Ni)", "starting_structure": "a calculated one from the Alexandria database"}, "ground_state": {"method": "r²SCAN+U+rVV10", "program": "dft", "energy_above_hull_meV_per_atom": 42, "magnetic_order": "ferromagnetic", "kind_of_order_is_decided_in_this_method": false}, "notes_on_the_results": {"notes": ["Holes, whose edge lies at a point near k = (0, 0, 0.32): 2.68 mₑ in the ab plane and 130 along c, with a harmonic mean of 3.98. Their density-of-states mass, that of one band with both spins which would hold as many carriers as all their valleys do, is 7.57 mₑ. At the edge's own wavevector, the next band of its spin lies 0.02 eV lower. Among the states within 0.1 eV of the edge, that vertical distance falls to zero. The other spin's edge lies about 0.13 eV lower.", "The remaining notes are on the crystal's structure and ground state.", "The magnetic order is undecided, since the lowest states are too close to rank with confidence."], "on_the_method": {"known_error": "We have no test on magnets or on bands as narrow as its holes', whose masses depend strongly on the functional and the U, and whose real carriers often hop as small polarons."}}, "run_times": {"this_property": ["r²SCAN+U+rVV10 single point with band energies, 6 runs (9 atoms, 180 k-points, spin-polarised): from 13 s (bands at 1 k-point) to 84 s (bands at 320 k-points) on 16 vCPUs (Intel Xeon), summing to 4.1 min.", "BoltzTraP2, band interpolation and Boltzmann transport (9 atoms, 12 bands, 439 irreducible k-points): 6 s on 4 vCPUs (AMD EPYC).", "Together these used 66 vCPU-minutes."]}}